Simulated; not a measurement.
{"formula": "Rb2LiScF6", "space_group": "Fm-3m", "property": "band gap", "method": {"name": "HSE06, without phonons or spin–orbit coupling, but for the values that name the coupling", "program": "dft"}, "values": {"band_gap_eV": 9.39, "gap_type": "direct", "valence_top_at": "Γ", "conduction_bottom_at": "Γ", "least_direct_gap_eV": 9.39, "band_gap_with_spin_orbit_eV": 9.38}, "structure": {"cell": {"a": 8.31}, "sites": [["Rb", "8c", 0.25, 0.25, 0.25], ["Li", "4a", 0, 0, 0], ["Sc", "4b", 0.5, 0.5, 0.5], ["F", "24e", 0.2563, 0, 0]], "relaxed_in": "r²SCAN", "starting_structure": "a calculated one from the Materials Project"}, "ground_state": {"method": "r²SCAN", "program": "dft", "energy_above_hull_meV_per_atom": 0, "band_gap_eV": 7.58, "magnetic_order": "none"}, "notes_on_the_results": {"notes": ["The gap with spin–orbit coupling is HSE06's, less the 0.01 eV that the coupling takes from the gap in r²SCAN on this structure."], "on_the_method": {"known_error": "In our tests on 19 halides to which it gave over 6 eV, HSE06 was 2 eV narrower than the measured gap on average."}}, "run_times": {"this_property": ["HSE06 single point (10 atoms, 4×4×4 k-mesh): 7 s on 16 vCPUs (Intel Xeon).", "r²SCAN+SOC single point with band energies (10 atoms, 4×4×4 k-mesh, with a search for the band edges over many further k-points): 3 s on 16 vCPUs (AMD EPYC).", "Together these used 2.7 vCPU-minutes.", "Of these, the runs added for a study of the band edges with spin–orbit coupling (methods run: r²SCAN+SOC) used 48 vCPU-seconds.", "A calculation may also rest on runs that weren't added for it."]}}